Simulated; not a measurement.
{"formula": "Au2O(SeO3)2", "space_group": "Pba2", "property": "point defect", "of": {"defect": "interstitial Li"}, "method": {"name": "r²SCAN+rVV10 supercell at one k-point, searched from several starting structures in PBEsol, corrected for its size, and set against HSE06's band edges", "program": "VASP 6.6.1, with our DFT code for the band edges and the permittivity, and pydefect 0.10.1 for the correction", "known_error": "This sort of defect wasn't checked systematically, but donors' levels deeper than 0.1 eV were 0.4 eV from measured ones on average, and anion vacancies' 0.6 eV; formation energies were 0.5 eV off for Schottky and Frenkel pairs, nearly all in halides, and a like calculation of neutral oxygen vacancies was 0.8 eV off."}, "notes": ["Charges from +1 to −1 were calculated, in a supercell of 88 atoms whose images lie 10.5 Å apart. There, at one mean-value k-point, away from Γ, VASP relaxed eight defect structures with PBEsol, and then, with r²SCAN+rVV10, the best at each charge that the defect held. A relaxation stops, often at its first step in the second functional, once it is predicted to gain under 4 meV more in the first or 8 meV in the second, and that gain is counted. One that runs out of steps may have up to 50 meV left. The size correction (after Kumagai and Oba) uses a static permittivity of 4.3 to 9.6 by axis.", "By these energies the crystal can't form from O₂ at 1000 K and 1 bar (−1.10 eV for O), so, of the growths that its competing phases allow, the one that needs the least of that gas is taken, whether or not it is the best. These energies put the crystal 5 meV per atom above its competing phases of other formulas, which is within the functional's error, so it is taken as level with them, which narrows the chemical potentials' range or fixes them. From its element at 0 K, whatever else that would form, it costs 4.12 eV less.", "Only its likeliest places were calculated, so a lower one may have been missed. Only the nearest neighbours are listed, so longer bonds may be left out. HSE06 often makes so wide a gap too narrow, by a few tenths of an eV or, in the widest, by over 2 eV, so levels may lie further from one edge or both than is given, and one just inside the true gap may be missed. The edges' error also passes into the formation energies of charged states, and of those with a shallow or localised carrier.", "The remaining notes are on the crystal's structure and ground state.", "In our tests on compounds of Rh, Ir, Pd, Pt or Au with oxygen or a halogen, the gap in r²SCAN+rVV10 was typically 30 to 50% narrower than HSE06's, which may itself be too wide."], "caution": "Some of these results are doubtful; see the notes after them.", "values": {"host_band_gap_eV": 3.0, "stable_charges": [1, 0], "further_charges_may_be_stable": true, "transition_levels": [{"charges": "+1/0", "above_valence_band_eV": null, "below_conduction_band_eV": null}], "formation_energy_with_fermi_level_at_valence_band_top_eV": {"+1": -0.46, "0": null, "-1": 4.89}, "formation_energy_with_fermi_level_in_mid_gap_eV": 1.04, "growth_for_these_energies": {"chemical_potentials_from_elements_at_0_K_eV": {"Li": -4.12}, "in_equilibrium_with": ["elemental Au", "solid Au₂O₃ from the Materials Project", "solid Au₂(Se₂O₅)(SeO₃)₂ from the Materials Project", "solid Li₂SeO₄ from the Materials Project"]}, "unpaired_electrons": {"+1": 0, "0": 1}}, "structure": {"cell": {"a": 6.911, "b": 11.419, "c": 3.977}, "sites": [["Au", "4c", 0.1927, 0.0645, 0], ["Se", "4c", 0.1059, 0.3271, 0.2644], ["O", "2a", 0, 0, 0.6879], ["O", "4c", 0.0324, 0.2107, 0.0148], ["O", "4c", 0.1223, 0.6247, 0.3614], ["O", "4c", 0.1587, 0.4173, 0.9298]], "relaxed_in": "r²SCAN+rVV10", "starting_structure": "a calculated one from the Materials Project"}, "ground_state": {"method": "r²SCAN+rVV10", "program": "our DFT code", "energy_above_hull_meV_per_atom": 5, "magnetic_order": "none"}, "notes_on_the_results": {"notes": ["Aligned by the mean electrostatic potential, HSE06's valence-band top lies 0.88 eV below r²SCAN+rVV10's, and its conduction-band bottom 0.48 eV above r²SCAN+rVV10's, whose gap is 1.64 eV with the supercell's settings. These values leave out spin–orbit coupling, which widens the ground state's gap by 0.03 eV. Unless it is said below, a deep level stays put while those edges move, so its depth changes by that edge's shift.", "It isn't known whether the defect can turn negative.", "At a charge of +1, it has 4 O at 1.92 to 2.21 Å. At a charge of 0 the defect has the localised electron. 44% of its orbital is on one Au, with 40% in all on four O nearby. The Au's 4 bonds to O, of 1.99 to 2.03 Å, lengthen by between 0.09 and 0.15 Å.", "The following capture's numbers are only for information, and aren't settled, since the energy of one of its two charges isn't. At a charge of 0 the defect can capture a hole from the valence-band top, which frees 2.21 eV. The atoms then move, by 2.5 amu^½ Å in mass-weighted distance, and give 0.64 eV to phonons, so the emission peaks at 1.57 eV. Of that relaxation, 0.11 eV is the correction for the cell's size, mostly for the ions' polarisation beyond it. The motion and its forces are only those within the cell. By the forces that set off that motion, the phonons' mean energy is 62 meV, and so the Huang–Rhys factor is 10. That makes the band 0.47 eV wide at half its height in the cold, and 0.51 eV at 300 K. The two states' parabolas cross 0.95 eV up, which is the classical barrier to capture without light. Any error in HSE06's gap passes into these energies.", "At a charge of 0 the electron is loosely trapped. In our tests such ones came out up to 1.1 eV deeper than in HSE06, so that charge's energy and levels aren't settled.", "These numbers aren't settled, and are only for information. With the Fermi level at the valence-band top, the formation energy came out at 1.75 eV at a charge of 0. A localised carrier's energy is from an orbital of the distorted cell without it, and moves with its band edge from r²SCAN to HSE06. Counted from the valence-band top, the runs put the level (+1/0) at 2.21 eV.", "With the Fermi level less than 0.46 eV above the valence-band top its energy is below zero, so it would form until it had pushed the Fermi level back."]}, "run_times": {"this_property": ["Our DFT code, r²SCAN single point, 2 runs (22 atoms): 20 s (30 k-points) and 49 s (120 k-points) on 4 vCPUs (AMD EPYC).", "Our DFT code, r²SCAN single point with band energies (22 atoms, 30 k-points, bands at 72 k-points): 19 s on 16 vCPUs (AMD EPYC).", "Our DFT code, r²SCAN single point with band energies, 3 runs (22 atoms): from 22 s (30 k-points, bands at 8 k-points) to 32 s (30 k-points, bands at 26 k-points) on 4 vCPUs (AMD EPYC), summing to 81 s.", "Our DFT code, HSE06 single point with band energies (22 atoms, 30 k-points, bands at 2 k-points): 1.9 min on 16 vCPUs (AMD EPYC).", "Our DFT code, r²SCAN DFPT Γ-point phonons, permittivity and Born charges with their ground state (22 atoms, 48 k-points, further k-points of its own for the field's response): 12 min on 4 vCPUs (Intel Xeon Platinum 8124M).", "pydefect, finite-size charge corrections, 17 runs: 2 to 4 s each on 4 vCPUs, summing to 48 s.", "Its runs, timed or not, include those on the perfect crystal, and any on an element, but not those behind its hull of competing phases."]}}